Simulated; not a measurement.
{"material": "amorphous SiO₂/largely crystalline HfO₂ with an oxide layer of P, at 10.9×10¹⁴ cations/cm²", "family": "thinner and thicker dipole layers between amorphous silica and largely crystalline hafnia", "design": {"dopant": "P", "codopant": null, "share": 50, "cations": 12}, "added_cations_1e14_per_cm2": {"P": 10.88}, "method": "Learned potentials made this structure. NEP89 quenched the two films, and PET-MAD relaxed them, and then, with every mass set to 25 u, melted the middle of the stack at 5000 K, held it at 3200 K for 4.5 ps, cooled it to 1400 K in 9 ps and then to 100 K, and relaxed it. r²SCAN at 500 eV (PAW, Γ point, dipole correction) then relaxed it for up to 12 steps, towards 0.12 eV/Å. Atoms tagged 0 stayed where the potentials put them, and those tagged 2 moved as one body. The undoped stacks' and crystalline oxides' values were calculated beforehand in the DFT code, with the same PAW files. A threshold shift is the vacuum step of a blank, which is the same stack with a layer of HfO₂, less this stack's. In trials with P alone, at eight cations a cell, no chain of bonds joined the silica to the hafnia in 3 of 16 cells. The shift of such a cell is that of two separate faces with the oxide between them, and not of a bonded gate stack. The blank's layer has as many cations as this one. What HSE06 adds to the blank is taken from a blank with eight. No cell was tested for whether bonds still join the silica to the hafnia.", "check_against_measurements": "At this dose the method failed its check. With La, Al and Y, mean shifts from the blank were 0.37 V off, where predicting no shift gives 0.29, though the three came out in the measured order. From the stack with no layer, which wasn't the check's zero, they were 0.20 V off. The measured values were interpolated or scaled from other doses, and the other elements and quantities are unchecked at this one. No measured shift was compared for P.", "limits": "There is no silicon channel, gate metal or fixed charge, and the layer was put at the interface by hand. The potentials have no explicit long-range electrostatics. PET-MAD's energies favour large dipoles more than r²SCAN's do, so it probably exaggerates differences between layers. The slab's free faces can set its gap. The melt's height is fixed by an assumed volume for each oxide, which the added thickness mostly repeats.", "note": "This is one small glass. Its step scatters from glass to glass by 0.6 to 1.2 V, depending on the layer, so only the mean of many is a prediction. A state's shares are as the DFT code divides it among the atoms, and another division would give other shares.", "zero_of_the_shifts": "The blank only adds HfO₂ to HfO₂, which should shift nothing, yet its vacuum step lies 0.41 ± 0.05 V from that of the stack with no layer, for an unknown cause. So the zero of these shifts is unsure by about that much, and those from the blank were mostly more negative than the measured ones.", "threshold_shift_of_all_cells_V": {"mean": -1.039, "standard_error": 0.156, "cells": 119, "mean_from_the_stack_with_no_layer": -0.634}, "r2SCAN": {"vacuum_step_hafnia_less_silica_eV": -0.116, "slab_gap_eV": 4.139, "highest_filled_state_shares": {"O": 0.95, "Si": 0.0, "Hf": 0.05, "P": 0.0}, "lowest_empty_state_shares": {"O": 0.67, "Si": 0.31, "Hf": 0.0, "P": 0.02}, "threshold_shift_V": -1.342, "largest_force_left_eV_per_angstrom": 0.075, "dopants": {"P": {"effective_coordination_number": 3.84, "oxygen_bond_angstrom": 1.533, "share_of_its_oxygens_on_Si": 0.15, "share_of_its_oxygens_on_Hf": 0.56}}, "Si_O_Si_bridges": 45, "oxygens_on_one_Si": 6, "O_O_bonds": 0}, "structure_from_the_learned_potentials": {"cell_angstrom": [10.5, 10.5, 32.0], "elements": "O O O O O O O O O Si O O Si Si O Si Si Si O O O O O O O Si O O O O O Si O O O O O O O O O O Si Si Si O Si O O O Si O O O Si Si O O Si Si Si O Si O Si Si O O Si O Si Si O Hf O O O O O O O Hf Hf O O O Hf Hf O Hf O O O Hf Hf O Hf O O O Hf O O O O O O Hf O O O O Hf O O Hf O Hf Hf O O O O Hf O Hf O O O O O Hf O Hf Hf O Hf Hf O Hf O Hf O O O O P P O P O O P O O O P O O O O P O P O O P O O P O O O O O P O P O O O O P O O O", "tags": "100100010010101110101101110110001101111000110010000000101110111110110000222121121221112121122211111112121211212221111122122112111222221221222122111111111111111111111111111111111111111111", "positions_angstrom": [[2.465, 2.37, 10.159], [7.977, 2.748, 6.769], [0.426, 9.484, 7.352], [1.784, 6.642, 12.513], [2.584, 2.646, 5.642], [4.185, 0.449, 6.103], [9.515, 9.741, 5.165], [1.691, 5.799, 9.847], [2.039, 4.202, 7.668], [7.746, 1.691, 7.965], [9.705, 9.862, 11.868], [6.371, 1.012, 7.508], [2.294, 0.972, 9.399], [0.568, 9.525, 5.725], [5.55, 4.49, 13.02], [5.27, 4.929, 9.518], [1.457, 5.45, 11.435], [9.56, 9.828, 8.139], [5.121, 8.571, 10.641], [1.297, 8.131, 5.228], [8.536, 6.067, 10.033], [3.614, 0.053, 9.743], [8.597, 4.931, 5.528], [9.601, 7.414, 11.823], [7.468, 2.379, 9.38], [3.43, 3.164, 11.14], [0.085, 3.268, 6.14], [1.215, 3.527, 16.054], [5.68, 5.881, 10.75], [8.351, 9.051, 7.384], [9.152, 0.88, 7.969], [5.559, 10.349, 6.761], [4.082, 2.349, 12.372], [10.4, 4.974, 11.612], [2.138, 6.81, 7.403], [0.794, 0.605, 10.042], [9.605, 8.971, 9.507], [6.683, 2.304, 11.984], [2.537, 4.323, 11.802], [9.245, 4.48, 8.112], [2.243, 1.184, 7.794], [7.773, 6.522, 7.479], [9.083, 5.924, 11.538], [2.001, 8.235, 12.421], [9.147, 3.828, 6.603], [1.614, 5.299, 5.345], [5.506, 2.865, 12.927], [8.038, 7.598, 5.142], [1.598, 0.23, 5.392], [6.657, 4.666, 8.739], [1.607, 3.85, 6.15], [4.051, 5.562, 8.662], [10.165, 6.702, 6.508], [6.602, 9.758, 5.621], [7.316, 1.524, 10.734], [1.216, 6.734, 6.068], [0.749, 1.118, 12.693], [5.664, 7.255, 12.803], [5.106, 9.852, 9.594], [2.69, 1.112, 6.225], [6.182, 5.787, 12.272], [3.561, 8.581, 12.546], [10.168, 8.634, 10.966], [1.307, 8.602, 10.996], [10.309, 0.76, 11.365], [8.066, 5.465, 8.659], [4.692, 3.581, 10.202], [6.37, 0.268, 10.183], [8.619, 6.443, 6.106], [5.19, 9.317, 7.993], [2.451, 5.576, 8.416], [8.099, 9.102, 5.772], [5.629, 3.924, 25.041], [4.159, 7.424, 26.428], [2.863, 2.178, 26.803], [4.175, 2.611, 22.486], [5.306, 9.174, 26.853], [3.996, 5.25, 22.735], [4.745, 0.552, 20.718], [8.158, 3.926, 24.85], [1.26, 9.226, 13.546], [6.745, 5.674, 25.331], [1.495, 2.177, 25.328], [2.774, 4.476, 20.188], [0.277, 8.153, 21.295], [3.706, 3.891, 16.24], [1.496, 9.176, 25.326], [3.732, 7.348, 22.747], [0.057, 2.174, 26.855], [3.217, 0.788, 22.24], [6.41, 4.59, 20.917], [2.864, 9.179, 26.8], [2.862, 5.68, 26.802], [4.159, 0.424, 26.43], [7.251, 6.265, 21.483], [4.603, 9.921, 18.219], [2.504, 3.866, 22.37], [5.665, 1.271, 16.717], [4.491, 5.995, 18.88], [6.641, 5.541, 23.307], [5.797, 9.349, 21.244], [2.909, 7.426, 24.843], [4.129, 9.442, 22.546], [5.304, 5.674, 26.853], [2.525, 2.137, 20.576], [8.113, 5.677, 26.807], [9.584, 2.311, 23.384], [8.807, 0.59, 19.023], [0.379, 3.927, 25.041], [5.626, 7.478, 22.1], [0.38, 7.426, 25.04], [0.057, 9.176, 26.853], [9.41, 7.426, 26.433], [10.315, 2.065, 19.131], [1.818, 2.139, 23.185], [5.701, 3.907, 22.648], [8.918, 5.594, 22.274], [5.553, 1.044, 18.862], [4.158, 3.923, 26.431], [8.159, 0.426, 24.849], [6.82, 2.262, 23.185], [8.115, 2.178, 26.808], [8.16, 7.425, 24.849], [7.757, 4.024, 18.01], [6.221, 7.61, 19.747], [6.746, 2.176, 25.333], [5.444, 7.742, 17.354], [1.63, 10.343, 21.223], [0.47, 7.084, 19.126], [2.909, 0.426, 24.844], [5.631, 0.426, 25.041], [9.412, 0.424, 26.432], [0.38, 0.426, 25.037], [1.494, 5.677, 25.327], [2.511, 6.54, 19.203], [5.306, 2.175, 26.858], [6.747, 9.175, 25.331], [8.366, 0.936, 22.814], [5.633, 7.425, 25.04], [9.409, 3.925, 26.435], [8.114, 9.178, 26.806], [9.882, 4.224, 23.166], [2.906, 3.926, 24.847], [0.056, 5.676, 26.856], [8.769, 1.805, 20.865], [8.929, 1.535, 11.125], [4.152, 8.786, 17.26], [5.102, 8.627, 12.246], [9.297, 0.578, 16.985], [0.712, 9.464, 22.055], [2.291, 2.972, 18.186], [7.037, 3.339, 16.172], [9.184, 1.034, 15.562], [1.542, 8.947, 23.216], [9.736, 2.433, 15.23], [7.79, 5.588, 12.443], [5.736, 6.783, 18.559], [8.689, 7.281, 20.233], [3.916, 9.083, 15.86], [7.369, 2.114, 18.546], [7.046, 10.342, 19.676], [0.956, 0.2, 13.979], [7.057, 9.817, 22.603], [9.743, 2.922, 20.264], [5.643, 2.225, 14.414], [8.908, 4.072, 19.687], [10.002, 7.927, 19.93], [2.015, 5.347, 17.564], [9.885, 0.062, 14.575], [3.079, 3.088, 19.54], [3.028, 8.082, 18.064], [0.195, 3.518, 21.29], [10.071, 4.861, 14.618], [2.846, 7.206, 21.039], [6.846, 5.806, 18.113], [6.434, 2.031, 15.697], [9.784, 9.338, 19.325], [2.44, 4.032, 16.941], [9.907, 10.132, 22.402], [7.673, 1.08, 15.165], [4.542, 2.837, 19.189], [5.772, 9.792, 12.804], [10.235, 3.922, 15.707], [1.801, 0.798, 14.989], [9.485, 4.174, 17.02], [1.218, 5.221, 23.171]]}, "structure_after_r2SCAN": {"cell_angstrom": [10.5, 10.5, 32.0], "elements": "O O O O O O O O O Si O O Si Si O Si Si Si O O O O O O O Si O O O O O Si O O O O O O O O O O Si Si Si O Si O O O Si O O O Si Si O O Si Si Si O Si O Si Si O O Si O Si Si O Hf O O O O O O O Hf Hf O O O Hf Hf O Hf O O O Hf Hf O Hf O O O Hf O O O O O O Hf O O O O Hf O O Hf O Hf Hf O O O O Hf O Hf O O O O O Hf O Hf Hf O Hf Hf O Hf O Hf O O O O P P O P O O P O O O P O O O O P O P O O P O O P O O O O O P O P O O O O P O O O", "tags": "100100010010101110101101110110001101111000110010000000101110111110110000222121121221112121122211111112121211212221111122122112111222221221222122111111111111111111111111111111111111111111", "positions_angstrom": [[2.531, 2.303, 10.231], [7.977, 2.748, 6.769], [0.426, 9.484, 7.352], [1.871, 6.648, 12.453], [2.584, 2.646, 5.642], [4.185, 0.449, 6.103], [9.515, 9.741, 5.165], [1.695, 5.778, 9.843], [2.039, 4.202, 7.668], [7.746, 1.691, 7.965], [9.804, 9.859, 11.847], [6.371, 1.012, 7.508], [2.332, 0.954, 9.396], [0.568, 9.525, 5.725], [5.622, 4.516, 13.039], [5.271, 4.925, 9.525], [1.503, 5.424, 11.437], [9.56, 9.828, 8.139], [5.228, 8.557, 10.604], [1.297, 8.131, 5.228], [8.568, 6.062, 10.023], [3.648, 0.027, 9.738], [8.597, 4.931, 5.528], [9.687, 7.408, 11.782], [7.494, 2.398, 9.373], [3.496, 3.131, 11.19], [0.085, 3.268, 6.14], [1.659, 3.316, 16.281], [5.702, 5.865, 10.761], [8.351, 9.051, 7.384], [9.152, 0.88, 7.969], [5.559, 10.349, 6.761], [4.181, 2.374, 12.445], [10.442, 4.961, 11.622], [2.138, 6.81, 7.403], [0.809, 0.59, 9.966], [9.609, 8.963, 9.5], [6.745, 2.345, 11.962], [2.586, 4.302, 11.801], [9.245, 4.48, 8.112], [2.243, 1.184, 7.794], [7.773, 6.522, 7.479], [9.144, 5.926, 11.517], [2.111, 8.229, 12.329], [9.147, 3.828, 6.603], [1.614, 5.299, 5.345], [5.617, 2.889, 12.983], [8.038, 7.598, 5.142], [1.598, 0.23, 5.392], [6.657, 4.666, 8.739], [1.607, 3.85, 6.15], [4.051, 5.562, 8.662], [10.165, 6.702, 6.508], [6.602, 9.758, 5.621], [7.356, 1.536, 10.728], [1.216, 6.734, 6.068], [0.907, 1.126, 12.56], [5.765, 7.278, 12.784], [5.148, 9.855, 9.589], [2.69, 1.112, 6.225], [6.245, 5.795, 12.272], [3.668, 8.571, 12.469], [10.245, 8.633, 10.932], [1.387, 8.595, 10.914], [10.371, 0.761, 11.316], [8.066, 5.465, 8.659], [4.711, 3.568, 10.201], [6.403, 0.289, 10.162], [8.619, 6.443, 6.106], [5.19, 9.317, 7.993], [2.451, 5.576, 8.416], [8.099, 9.102, 5.772], [6.564, 3.855, 24.973], [5.094, 7.356, 26.361], [3.799, 2.109, 26.736], [5.094, 2.531, 22.495], [6.241, 9.105, 26.786], [4.92, 5.194, 22.676], [5.571, 0.518, 20.73], [9.094, 3.857, 24.783], [1.397, 9.226, 13.437], [7.681, 5.605, 25.264], [2.43, 2.109, 25.261], [3.565, 4.472, 20.152], [1.159, 8.146, 21.18], [4.157, 3.775, 16.107], [2.431, 9.107, 25.258], [4.609, 7.277, 22.671], [0.992, 2.105, 26.787], [4.102, 0.722, 22.271], [7.257, 4.533, 20.819], [3.8, 9.11, 26.733], [3.798, 5.612, 26.734], [5.094, 0.356, 26.363], [8.129, 6.192, 21.427], [5.223, 9.87, 18.253], [3.442, 3.81, 22.359], [6.115, 1.279, 16.727], [5.196, 5.97, 18.749], [7.559, 5.467, 23.232], [6.644, 9.278, 21.195], [3.844, 7.357, 24.776], [5.007, 9.359, 22.521], [6.239, 5.605, 26.786], [3.381, 2.15, 20.63], [9.049, 5.608, 26.74], [10.494, 2.225, 23.301], [9.5, 0.547, 18.935], [1.314, 3.858, 24.974], [6.51, 7.411, 22.052], [1.315, 7.358, 24.973], [0.993, 9.107, 26.786], [10.345, 7.357, 26.366], [11.006, 2.028, 18.973], [2.702, 2.092, 23.151], [6.618, 3.829, 22.592], [9.802, 5.463, 22.142], [6.239, 0.972, 18.856], [5.093, 3.855, 26.364], [9.094, 0.357, 24.782], [7.747, 2.207, 23.121], [9.051, 2.109, 26.741], [9.096, 7.356, 24.782], [8.304, 4.001, 18.06], [6.9, 7.615, 19.656], [7.682, 2.108, 25.266], [6.098, 7.764, 17.266], [2.53, 10.312, 21.189], [1.176, 7.051, 19.047], [3.844, 0.358, 24.777], [6.566, 0.358, 24.974], [10.347, 0.356, 26.365], [1.316, 0.357, 24.97], [2.43, 5.609, 25.26], [3.228, 6.489, 19.161], [6.241, 2.106, 26.791], [7.682, 9.107, 25.263], [9.27, 0.858, 22.749], [6.568, 7.356, 24.973], [10.344, 3.856, 26.368], [9.05, 9.11, 26.739], [10.784, 4.132, 23.086], [3.842, 3.858, 24.779], [0.992, 5.608, 26.788], [9.537, 1.725, 20.772], [8.972, 1.515, 11.104], [4.791, 8.786, 17.228], [5.211, 8.637, 12.208], [9.696, 0.56, 16.87], [1.613, 9.413, 21.994], [3.028, 2.871, 18.23], [7.406, 3.406, 16.206], [9.531, 1.095, 15.485], [2.44, 8.851, 23.139], [10.168, 2.46, 15.181], [7.856, 5.604, 12.431], [6.424, 6.801, 18.466], [9.452, 7.378, 20.252], [4.542, 9.168, 15.849], [8.011, 2.067, 18.508], [7.775, 10.254, 19.558], [1.173, 0.22, 13.847], [7.955, 9.753, 22.5], [10.487, 2.865, 20.148], [5.945, 2.294, 14.452], [9.626, 4.01, 19.601], [10.787, 7.953, 19.87], [2.618, 5.223, 17.596], [10.145, 0.101, 14.462], [3.865, 3.075, 19.541], [3.674, 8.02, 17.976], [0.964, 3.426, 21.152], [10.88, 4.817, 14.632], [3.706, 7.16, 20.958], [7.556, 5.86, 18.016], [6.795, 2.118, 15.71], [10.572, 9.358, 19.258], [2.988, 3.899, 16.964], [10.813, 10.062, 22.381], [8.033, 1.211, 15.086], [5.32, 2.834, 19.152], [5.875, 9.811, 12.745], [10.804, 3.875, 15.732], [2.109, 0.802, 14.777], [9.925, 4.203, 16.935], [2.12, 5.146, 23.087]]}, "run_times": ["melt and quench of 2 cells with the learned potential PET-MAD, 64 runs (186 atoms): 3,452 to 8,199 s each on 4 vCPUs (AMD EPYC, Intel Xeon).", "r²SCAN relaxation, 126 runs (186 atoms): 158 to 898 s each on 16 vCPUs (AMD EPYC, Intel Xeon).", "HSE06 single point, 4 runs (186 atoms): 742 to 1,096 s each on 16 vCPUs (AMD EPYC)."]}